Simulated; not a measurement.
{"formula": "Rb4PdSbCl12", "space_group": "P4/mmm", "property": "relaxed structure and formation energy", "method": {"name": "r²SCAN+rVV10", "program": "dft"}, "notes": ["A learned potential took the relaxation's first steps, and DFT finished it. No distortion of lower symmetry was looked for, except any that an order of spins or orbitals brings, so the crystal may be unstable against one.", "The values with spin–orbit coupling rest on a further run, with no atom moved and the spins started along c. All the others leave it out.", "The hull is built from a list of measured and predicted phases of these elements, in the same method. Most of those were relaxed by a learned potential and then loosely by DFT, which in a few left the potential's cell as it was.", "In our tests the cohesive energies of 22 transition metals missed by 0.4 eV per atom on average, and a compound carries its elements' errors in proportion.", "The states at the Fermi level are averaged over about 0.1 eV.", "A label such as Cl1 counts that element's sites, in the structure's order.", "The formation energy is relative to bcc Rb, fcc Pd (ferromagnetic in r²SCAN+rVV10, unlike the real metal; the moments lower that metal by about 10 meV per Pd atom), rhombohedral Sb and Cl₂ molecules.", "Our list of phases has no other structure of this formula, so none was compared.", "Without a U, r²SCAN+rVV10 can turn an insulating oxide or halide with moments into a metal.", "r²SCAN+rVV10 can give a metal moments that are too large, or that the real one lacks, and can choose the wrong order."], "values": {"formation_energy_eV_per_atom": -1.575, "energy_above_hull_meV_per_atom": 0, "cohesive_energy_eV_per_atom": 3.04, "band_gap_eV": 0.0, "states_at_fermi_level_per_eV_per_atom": 0.23, "unenhanced_sommerfeld_coefficient_mJ_per_K2_per_mol_of_atoms": 0.55, "density_g_per_cm3": 3.39, "volume_Å3_per_atom": 27.09, "magnetic_order": "ferromagnetic", "kind_of_order_is_decided_in_this_method": true, "net_moment_μB_per_formula_unit": 0.7, "formation_energy_with_spin_orbit_eV_per_atom": -1.573, "band_gap_with_spin_orbit_eV": 0.0, "states_at_fermi_level_with_spin_orbit_per_eV_per_atom": 0.23, "dimensions_of_bonding": 3, "is_polar": false, "nearest_neighbours_Å": {"Pd–Cl": 2.33, "Sb–Cl": 2.49, "Rb–Cl": 3.44}, "neighbours": {"Rb": "12 Cl (4 at 3.44, 4 at 3.50 and 4 at 3.58 Å) [RbCl₁₂ cuboctahedron]", "Pd": "6 Cl (2 at 2.33 and 4 at 2.35 Å) [PdCl₆ octahedron]", "Sb": "6 Cl (4 at 2.49 and 2 at 2.50 Å) [SbCl₆ octahedron]", "Cl1 and Cl3": "1 Pd at 2.33 to 2.35 Å and 4 Rb at 3.44 to 3.50 Å", "Cl2 and Cl4": "1 Sb at 2.49 to 2.50 Å and 4 Rb at 3.50 to 3.58 Å"}, "lowest_mixture_of_other_formulas": [{"formula": "Rb2PdCl6", "space_group": "Fm-3m", "share_of_atoms": 0.5, "formation_energy_eV_per_atom": -1.499, "structure_is_from": "the Materials Project"}, {"formula": "Rb2SbCl6", "space_group": "Fm-3m", "share_of_atoms": 0.5, "formation_energy_eV_per_atom": -1.649, "structure_is_from": "the Materials Project"}], "energy_above_that_mixture_meV_per_atom": -1}, "structure": {"cell": {"a": 7.001, "c": 9.948}, "sites": [["Rb", "4i", 0, 0.5, 0.2405], ["Pd", "1a", 0, 0, 0], ["Sb", "1d", 0.5, 0.5, 0.5], ["Cl", "2g", 0, 0, 0.234], ["Cl", "2h", 0.5, 0.5, 0.2488], ["Cl", "4j", 0.2372, 0.2372, 0], ["Cl", "4k", 0.2488, 0.2488, 0.5]], "relaxed_in": "r²SCAN+rVV10", "before_relaxation": {"source": "a guess, made by putting other elements into another crystal's structure, and relaxing or resizing it with learned potentials", "space_group": "P4/mmm", "cell": {"a": 7.093, "c": 10.145}, "sites": [["Rb", "4i", 0, 0.5, 0.2387], ["Pd", "1a", 0, 0, 0], ["Sb", "1d", 0.5, 0.5, 0.5], ["Cl", "2g", 0, 0, 0.2313], ["Cl", "2h", 0.5, 0.5, 0.2545], ["Cl", "4j", 0.2343, 0.2343, 0], ["Cl", "4k", 0.253, 0.253, 0.5]]}}, "notes_on_the_results": {"notes": ["The relaxed crystal is itself among the listed phases, one built by analogy with a form of Rb₄RhSbCl₁₂.", "Its Fermi level lies about 0.5 eV above a gap of about 1.2 eV, with 1 electron between them for every 18 atoms."], "on_the_method": {"known_error": "On compounds with a large volume per atom in our tests, it missed measured formation enthalpies by 0.06 eV per atom and volumes by 1.7% on average. Its competing phases and elements may have used any of our builds. Put on one zero, their energies agreed within 0.13 meV per atom in nine of ten, but about one magnetic run in fifty ended in another state."}}, "run_times": {"relaxation_and_ground_state": ["The learned potential PET-MAD, first guess at the structure, which DFT may not use (18 atoms): 10 s on 4 vCPUs (AMD EPYC).", "r²SCAN+rVV10 single point, 2 runs (18 atoms): 25 s (64 k-points, light settings) and 46 s (36 k-points, spin-polarised) on 4 vCPUs (Intel Xeon).", "r²SCAN+rVV10 single point, 7 runs: from 7 s (18 atoms, 64 k-points, spin-polarised, light settings) to 49 s (18 atoms, 490 k-points, spin-polarised) on 16 vCPUs, summing to 2.3 min.", "r²SCAN+rVV10 relaxation (18 atoms, 72 k-points, spin-polarised, 6 steps): 16 s on 16 vCPUs (AMD EPYC).", "r²SCAN+rVV10 single point with band energies, 2 runs (18 atoms, 490 k-points, spin-polarised): 57 s (bands at 78 k-points) and 58 s (bands at 18 k-points) on 16 vCPUs (Intel Xeon).", "r²SCAN+rVV10 single point with density of states (18 atoms, 32 k-points, 256-point k-mesh for the density of states, spin-polarised): 30 s on 16 vCPUs (Intel Xeon).", "r²SCAN+rVV10+SOC single point with density of states (18 atoms, 32 k-points, 256-point k-mesh for the density of states): 36 s on 16 vCPUs (AMD EPYC).", "Together these used 95 vCPU-minutes."]}}